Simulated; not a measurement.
{"formula": "Pa2OsSi2", "space_group": "Immm", "property": "relaxed structure and formation energy", "method": {"name": "r²SCAN", "program": "dft", "known_error": "On compounds of Pa to Cm in our tests, with or without rVV10, it missed over 50 measured formation enthalpies by 0.07 to 0.08 eV per atom and 147 volumes by 2.2% on average. Its competing phases and elements may have used any of our builds. Put on one zero, their energies agreed within 0.13 meV per atom in nine of ten, but about one magnetic run in fifty ended in another state."}, "notes": ["The values with spin–orbit coupling rest on a further run, with no atom moved. All the others leave it out. With Pa to Cm we haven't tested the coupling's effect on the formation energy against measurement, and it can differ much between functionals and between programs.", "The hull is built from a list of measured and predicted phases of these elements, in the same method. Most of those were relaxed by a learned potential and then loosely by DFT, which in a few left the potential's cell as it was.", "In our tests the cohesive energies of 22 transition metals missed by 0.4 eV per atom on average, and a compound carries its elements' errors in proportion.", "In our tests the cohesive energies of Th to Cm missed by up to 1 eV per atom.", "The states at the Fermi level are averaged over about 0.1 eV.", "Our list of phases has no other structure of this formula, so none was compared.", "Few compounds of Pa have been made, so a missing competing phase is likelier than usual.", "Protactinium has no stable isotope, so this crystal is radioactive.", "DFT can miss strong correlation in the 5f bands of protactinium, so the real states at the Fermi level may be quite different."], "structure": {"cell": {"a": 3.733, "b": 5.717, "c": 8.816}, "sites": [["Pa", "4i", 0, 0, 0.2742], ["Os", "2b", 0, 0.5, 0.5], ["Si", "4g", 0, 0.2883, 0]], "relaxed_in": "r²SCAN", "before_relaxation": {"source": "a calculated one from the Open Quantum Materials Database", "space_group": "Immm", "cell": {"a": 3.734, "b": 5.761, "c": 8.804}, "sites": [["Pa", "4i", 0, 0, 0.2732], ["Os", "2b", 0, 0.5, 0.5], ["Si", "4g", 0, 0.2905, 0]]}}, "values": {"formation_energy_eV_per_atom": -0.66, "energy_above_hull_meV_per_atom": 0, "cohesive_energy_eV_per_atom": 6.7, "band_gap_eV": 0.0, "states_at_fermi_level_per_eV_per_atom": 1.03, "unenhanced_sommerfeld_coefficient_mJ_per_K2_per_mol_of_atoms": 2.43, "density_g_per_cm3": 12.5, "volume_Å3_per_atom": 18.82, "magnetic_order": "none", "formation_energy_with_spin_orbit_eV_per_atom": -0.698, "band_gap_with_spin_orbit_eV": 0.0, "states_at_fermi_level_with_spin_orbit_per_eV_per_atom": 0.93, "dimensions_of_bonding": 3, "is_polar": false, "nearest_neighbours_Å": {"Si–Si": 2.42, "Os–Si": 2.49, "Pa–Si": 2.93}, "neighbours": {"Pa": "6 Si (2 at 2.93 and 4 at 2.99 Å), 4 Os (2 at 3.05 and 2 at 3.48 Å) and 6 Pa (4 at 3.44 and 2 at 3.73 Å)", "Os": "4 Si at 2.49 Å and 8 Pa (4 at 3.05 and 4 at 3.48 Å)", "Si": "1 Si at 2.42 Å, 2 Os at 2.49 Å and 6 Pa (2 at 2.93 and 4 at 2.99 Å)"}, "shortest_distances_of_other_pairs_Å": {"Os–Os": 3.73}, "lowest_mixture_of_other_formulas": [{"formula": "PaOsSi", "space_group": "Pnma", "share_of_atoms": 0.45, "formation_energy_eV_per_atom": -0.716, "structure_is_from": "Alexandria"}, {"formula": "Pa2OsSi3", "space_group": "Fmmm", "share_of_atoms": 0.3, "formation_energy_eV_per_atom": -0.66, "structure_is_from": "OQMD"}, {"formula": "Pa3Si2", "space_group": "P4/mbm", "share_of_atoms": 0.25, "formation_energy_eV_per_atom": -0.492, "structure_is_by_analogy": true}], "energy_above_that_mixture_meV_per_atom": -16}, "notes_on_the_results": {"notes": ["DFT reaches this structure both by itself and after a learned potential has taken the relaxation's first steps. No distortion of lower symmetry was looked for, except any that an order of spins or orbitals brings, so the crystal may be unstable against one.", "The formation energy is relative to tetragonal Pa, hcp Os and diamond Si.", "The relaxed crystal is itself among the listed phases, one from OQMD.", "No lower state came from starting with parallel or opposed spins."]}, "run_times": {"relaxation_and_ground_state": ["The learned potential PET-MAD, first guess at the structure, which DFT may not use (5 atoms): 25 s on 4 vCPUs (AMD EPYC).", "r²SCAN single point, 11 runs: from 10 s (5 atoms, 120 k-points, spin-polarised) to 40 s (10 atoms, 160 k-points, spin-polarised, light settings) on 4 vCPUs (Intel Xeon), summing to 3.7 min.", "r²SCAN single point, 2 runs (10 atoms, 180 k-points, spin-polarised, light settings): 6 to 19 s each on 16 vCPUs.", "r²SCAN relaxation, 3 runs (5 atoms): from 15 s (1,080 k-points, 4 steps) to 26 s (432 k-points, spin-polarised, 8 steps) on 16 vCPUs (Intel Xeon), summing to 65 s.", "r²SCAN relaxation, 2 runs (5 atoms): 13 s (147 k-points, 4 steps) and 20 s (576 k-points, 3 steps) on 4 vCPUs (Intel Xeon).", "r²SCAN single point with band energies (5 atoms, 576 k-points, bands at 356 k-points): 25 s on 4 vCPUs (Intel Xeon).", "r²SCAN single point with density of states (5 atoms, 288 k-points, 2,304-point k-mesh for the density of states): 20 s on 4 vCPUs (Intel Xeon).", "r²SCAN+SOC single point with density of states (5 atoms, 288 k-points, 2,304-point k-mesh for the density of states): 21 s on 16 vCPUs (Intel Xeon).", "Together these used 51 vCPU-minutes."]}}